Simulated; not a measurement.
{"formula": "Ba2SrS3", "space_group": "Immm", "property": "relaxed structure and formation energy", "method": {"name": "r²SCAN+rVV10", "program": "dft", "known_error": "On compounds with a large volume per atom in our tests, it missed measured formation enthalpies by 0.06 eV per atom and volumes by 1.7% on average. Its competing phases and elements may have used one too. Put on one zero, their energies agreed within 0.13 meV per atom in nine of ten, but about one magnetic run in fifty ended in another state."}, "notes": ["A learned potential took the relaxation's first steps, and DFT finished it. No distortion of lower symmetry was looked for, except any that an order of spins or orbitals brings, so the crystal may be unstable against one.", "The hull is built from a list of measured and predicted phases of these elements, in the same method. Most of those were relaxed by a learned potential and then loosely by DFT, which in a few left the potential's cell as it was.", "A label such as S1 counts that element's sites, in the structure's order.", "The formation energy is relative to bcc Ba, fcc Sr (ferromagnetic in r²SCAN+rVV10, unlike the real metal; the moments lower that metal by about 8 meV per Sr atom) and orthorhombic S₈.", "The gap in r²SCAN+rVV10 is typically 20 to 30% too narrow, by our tests."], "values": {"formation_energy_eV_per_atom": -2.445, "energy_above_hull_meV_per_atom": 17, "cohesive_energy_eV_per_atom": 5.05, "band_gap_eV": 2.57, "gap_is_direct": false, "least_direct_gap_eV": 2.7, "density_g_per_cm3": 4.11, "volume_Å3_per_atom": 30.85, "magnetic_order": "none", "dimensions_of_bonding": 3, "is_polar": false, "nearest_neighbours_Å": {"Sr–S": 3.05, "Ba–S": 3.14}, "neighbours": {"Ba": "6 S (2 at 3.14, 2 at 3.15 and 2 at 3.21 Å) [BaS₆ octahedron]", "Sr": "6 S (4 at 3.05 and 2 at 3.14 Å) [SrS₆ octahedron]", "S1": "4 Ba at 3.14 Å and 2 Sr at 3.14 Å", "S2": "2 Sr at 3.05 Å and 4 Ba (2 at 3.15 and 2 at 3.21 Å)"}, "lowest_mixture_of_other_formulas": [{"formula": "BaS", "space_group": "Fm-3m", "share_of_atoms": 0.667, "formation_energy_eV_per_atom": -2.448, "structure_is_from": "the Materials Project"}, {"formula": "SrS", "space_group": "Fm-3m", "share_of_atoms": 0.333, "formation_energy_eV_per_atom": -2.489, "structure_is_from": "the Materials Project"}], "energy_above_that_mixture_meV_per_atom": 17}, "structure": {"cell": {"a": 4.422, "b": 6.285, "c": 13.319}, "sites": [["Ba", "4i", 0, 0, 0.3328], ["Sr", "2a", 0, 0, 0], ["S", "2d", 0.5, 0, 0.5], ["S", "4j", 0.5, 0, 0.1579]], "relaxed_in": "r²SCAN+rVV10", "before_relaxation": {"source": "a calculated one from the Alexandria database", "space_group": "Immm", "cell": {"a": 4.464, "b": 6.347, "c": 13.453}, "sites": [["Ba", "4i", 0, 0, 0.3331], ["Sr", "2a", 0, 0, 0], ["S", "2d", 0.5, 0, 0.5], ["S", "4j", 0.5, 0, 0.1578]]}}, "notes_on_the_results": {"notes": ["Through its 6 S, Ba shares edges with 7 Ba and 5 Sr, and corners with 4 Ba (Ba–S–Ba 175 to 180°) and 2 Sr. Through its 6 S, Sr shares edges with 10 Ba and 2 Sr, and corners with 4 Ba and 2 Sr (Sr–S–Sr 180°).", "Another structure of this formula, one from OQMD in space group P-3m1, lies 5 meV per atom below the crystal. That structure has a formation energy of −2.450 eV per atom and 30.8 Å³ per atom, and is listed with 6 atoms in its primitive cell. On its own mesh of k-points, that structure's gap is 2.6 eV in r²SCAN+rVV10.", "No moments survive from a start with parallel spins.", "The band gap is indirect, from Γ to the zone-boundary point k = (0, 0, 1). The least direct gap lies at the zone-boundary point k = (0.5, 0, 0.5). Here k is in the reciprocal axes of the conventional cell."]}, "run_times": {"relaxation_and_ground_state": ["The learned potential PET-MAD, first guess at the structure, which DFT may not use (6 atoms): 11 s on 4 vCPUs (AMD EPYC).", "r²SCAN+rVV10 single point, 2 runs (6 atoms): 9 s (48 k-points, spin-polarised) and 10 s (192 k-points) on 4 vCPUs (AMD EPYC).", "r²SCAN+rVV10 relaxation (6 atoms, 48 k-points, 5 steps): 10 s on 4 vCPUs (AMD EPYC).", "r²SCAN+rVV10 single point with band energies, 2 runs (6 atoms, 48 k-points): 8 s (bands at 32 k-points) and 11 s (bands at 78 k-points) on 4 vCPUs (AMD EPYC).", "Together these used 3.9 vCPU-minutes."]}}